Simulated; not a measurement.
{"formula": "CsCdPO4", "space_group": "P2_1", "property": "infrared spectrum", "method": {"name": "r²SCAN, from the harmonic vibrations at Γ and the Born charges", "program": "dft", "known_error": "In our tests of r²SCAN on 200 measured infrared and Raman lines of 41 crystals, half of the frequencies were within 1.6% and nine in ten within 7%, soft ones worst, but no intensity was compared with a measurement."}, "notes": ["By symmetry, the optical modes are 41A + 40B, seen in both Raman and infrared spectra.", "Only a few kinds of bond are examined in naming a mode's motion, so it may also stretch others.", "The lines are at their harmonic, transverse frequencies. Stability away from Γ wasn't calculated. Intensities are areas, averaged over directions and for a mole of the formula as it's written. A relative one has the largest as 100. Brackets give the direction of the field that is absorbed. Only the main shares of the kinetic energy are given.", "The remaining notes are on the crystal's structure and ground state.", "The gap in r²SCAN is typically 20 to 30% too narrow, by our tests."], "caution": "Some of these results are doubtful; see the notes after them.", "structure": {"cell": {"a": 9.136, "b": 5.669, "c": 9.546, "beta": 90.18}, "sites": [["Cs", "2a", 0.1807, 0, 0.4847], ["Cs", "2a", 0.3219, 0.9569, 0.9844], ["Cd", "2a", 0.0949, 0.4502, 0.1628], ["Cd", "2a", 0.4272, 0.5101, 0.6584], ["P", "2a", 0.1019, 0.4498, 0.8109], ["P", "2a", 0.4159, 0.4709, 0.3068], ["O", "2a", 0.0486, 0.0736, 0.1833], ["O", "2a", 0.079, 0.1863, 0.774], ["O", "2a", 0.1826, 0.4722, 0.9528], ["O", "2a", 0.1954, 0.5659, 0.6951], ["O", "2a", 0.2512, 0.5163, 0.3322], ["O", "2a", 0.4375, 0.2558, 0.2095], ["O", "2a", 0.4887, 0.6892, 0.2418], ["O", "2a", 0.4911, 0.3994, 0.4472]], "relaxed_in": "r²SCAN", "starting_structure": "a measured one from the Crystallography Open Database"}, "values": {"infrared_active_lines": 81, "strongest_line_cm-1": 976, "its_intensity_km_per_mol": 606, "total_intensity_km_per_mol": 3795, "highest_polar_longitudinal_frequency_cm-1": 1091, "lines": [{"frequency_cm-1": 38, "symmetry": "A (∥ b)", "relative_intensity": 0, "raman_active": true, "kinetic_energy": "Cs 68%, O 18%"}, {"frequency_cm-1": 41, "symmetry": "B (⊥ b)", "relative_intensity": 0, "raman_active": true, "kinetic_energy": "Cd 37%, Cs 37%, O 23%"}, {"frequency_cm-1": 43, "symmetry": "A (∥ b)", "relative_intensity": 0, "raman_active": true, "kinetic_energy": "Cd 38%, Cs 36%, O 20%"}, {"frequency_cm-1": 46, "symmetry": "A (∥ b)", "relative_intensity": 0, "raman_active": true, "kinetic_energy": "Cs 68%, Cd 18%"}, {"frequency_cm-1": 47, "symmetry": "B (⊥ b)", "relative_intensity": 0, "raman_active": true, "kinetic_energy": "Cs 88%"}, {"frequency_cm-1": 51, "symmetry": "A (∥ b)", "relative_intensity": 0, "raman_active": true, "kinetic_energy": "Cs 36%, Cd 31%, O 25%"}, {"frequency_cm-1": 52, "symmetry": "B (⊥ b)", "relative_intensity": 0, "raman_active": true, "kinetic_energy": "Cs 61%, Cd 24%"}, {"frequency_cm-1": 57, "symmetry": "B (⊥ b)", "relative_intensity": 0, "raman_active": true, "kinetic_energy": "Cd 45%, Cs 32%, O 16%"}, {"frequency_cm-1": 58, "symmetry": "A (∥ b)", "relative_intensity": 0, "raman_active": true, "kinetic_energy": "Cs 67%, Cd 18%"}, {"frequency_cm-1": 61, "symmetry": "B (⊥ b)", "relative_intensity": 0, "raman_active": true, "kinetic_energy": "Cs 68%, Cd 19%"}, {"frequency_cm-1": 61, "symmetry": "A (∥ b)", "relative_intensity": 0, "raman_active": true, "kinetic_energy": "Cs 62%, Cd 21%, O 15%"}, {"frequency_cm-1": 64, "symmetry": "A (∥ b)", "relative_intensity": 0, "raman_active": true, "kinetic_energy": "Cs 57%, Cd 27%"}, {"frequency_cm-1": 67, "symmetry": "A (∥ b)", "relative_intensity": 0, "raman_active": true, "kinetic_energy": "Cd 56%, O 22%, Cs 16%"}, {"frequency_cm-1": 71, "symmetry": "B (⊥ b)", "relative_intensity": 0, "raman_active": true, "kinetic_energy": "Cd 42%, Cs 38%"}, {"frequency_cm-1": 73, "symmetry": "B (⊥ b)", "relative_intensity": 0, "raman_active": true, "kinetic_energy": "Cs 45%, Cd 39%"}, {"frequency_cm-1": 78, "symmetry": "A (∥ b)", "relative_intensity": 0, "raman_active": true, "kinetic_energy": "Cs 55%, Cd 31%"}, {"frequency_cm-1": 80, "symmetry": "B (⊥ b)", "relative_intensity": 2, "raman_active": true, "kinetic_energy": "Cs 50%, Cd 32%"}, {"frequency_cm-1": 84, "symmetry": "B (⊥ b)", "relative_intensity": 0, "raman_active": true, "kinetic_energy": "Cd 51%, O 26%, Cs 19%"}, {"frequency_cm-1": 87, "symmetry": "A (∥ b)", "relative_intensity": 0, "raman_active": true, "kinetic_energy": "Cd 41%, O 31%, Cs 23%"}, {"frequency_cm-1": 93, "symmetry": "B (⊥ b)", "relative_intensity": 0, "raman_active": true, "kinetic_energy": "O 40%, Cs 36%, Cd 24%"}, {"frequency_cm-1": 95, "symmetry": "A (∥ b)", "relative_intensity": 0, "raman_active": true, "kinetic_energy": "Cd 51%, Cs 24%, O 23%"}, {"frequency_cm-1": 100, "symmetry": "A (∥ b)", "relative_intensity": 0, "raman_active": true, "kinetic_energy": "O 62%, Cs 19%, Cd 19%", "motion": "turns PO₄ groups"}, {"frequency_cm-1": 103, "symmetry": "B (⊥ b)", "relative_intensity": 2, "raman_active": true, "kinetic_energy": "O 53%, Cs 26%"}, {"frequency_cm-1": 109, "symmetry": "A (∥ b)", "relative_intensity": 5, "raman_active": true, "kinetic_energy": "O 65%"}, {"frequency_cm-1": 113, "symmetry": "B (⊥ b)", "relative_intensity": 5, "raman_active": true, "kinetic_energy": "O 69%"}, {"frequency_cm-1": 123, "symmetry": "A (∥ b)", "relative_intensity": 0, "raman_active": true, "kinetic_energy": "O 66%, P 17%"}, {"frequency_cm-1": 136, "symmetry": "B (⊥ b)", "relative_intensity": 4, "raman_active": true, "kinetic_energy": "O 74%"}, {"frequency_cm-1": 138, "symmetry": "A (∥ b)", "relative_intensity": 2, "raman_active": true, "kinetic_energy": "O 78%", "motion": "turns PO₄ groups"}, {"frequency_cm-1": 157, "symmetry": "B (⊥ b)", "relative_intensity": 8, "raman_active": true, "kinetic_energy": "O 60%, P 20%, Cd 19%", "motion": "shifts PO₄ groups"}, {"frequency_cm-1": 163, "symmetry": "A (∥ b)", "relative_intensity": 0, "raman_active": true, "kinetic_energy": "O 52%, Cd 34%"}, {"frequency_cm-1": 184, "symmetry": "B (⊥ b)", "relative_intensity": 2, "raman_active": true, "kinetic_energy": "O 65%, Cd 23%"}, {"frequency_cm-1": 187, "symmetry": "B (⊥ b)", "relative_intensity": 3, "raman_active": true, "kinetic_energy": "O 62%, Cd 22%, P 15%"}, {"frequency_cm-1": 192, "symmetry": "A (∥ b)", "relative_intensity": 13, "raman_active": true, "kinetic_energy": "O 50%, Cd 37%"}, {"frequency_cm-1": 217, "symmetry": "A (∥ b)", "relative_intensity": 2, "raman_active": true, "kinetic_energy": "O 63%, Cd 20%, P 17%"}, {"frequency_cm-1": 220, "symmetry": "B (⊥ b)", "relative_intensity": 14, "raman_active": true, "kinetic_energy": "O 63%, Cd 22%"}, {"frequency_cm-1": 227, "symmetry": "A (∥ b)", "relative_intensity": 5, "raman_active": true, "kinetic_energy": "O 60%, Cd 24%, P 16%"}, {"frequency_cm-1": 235, "symmetry": "B (⊥ b)", "relative_intensity": 7, "raman_active": true, "kinetic_energy": "O 58%, Cd 22%, P 20%"}, {"frequency_cm-1": 237, "symmetry": "B (⊥ b)", "relative_intensity": 6, "raman_active": true, "kinetic_energy": "O 64%, Cd 19%, P 17%"}, {"frequency_cm-1": 238, "symmetry": "A (∥ b)", "relative_intensity": 0, "raman_active": true, "kinetic_energy": "O 70%, P 16%"}, {"frequency_cm-1": 245, "symmetry": "B (⊥ b)", "relative_intensity": 0, "raman_active": true, "kinetic_energy": "O 79%"}, {"frequency_cm-1": 257, "symmetry": "A (∥ b)", "relative_intensity": 5, "raman_active": true, "kinetic_energy": "O 60%, P 24%, Cd 16%", "motion": "shifts PO₄ groups"}, {"frequency_cm-1": 267, "symmetry": "A (∥ b)", "relative_intensity": 1, "raman_active": true, "kinetic_energy": "O 77%, Cd 20%", "motion": "turns PO₄ groups"}, {"frequency_cm-1": 277, "symmetry": "A (∥ b)", "relative_intensity": 0, "raman_active": true, "kinetic_energy": "O 90%", "motion": "turns PO₄ groups"}, {"frequency_cm-1": 278, "symmetry": "B (⊥ b)", "relative_intensity": 2, "raman_active": true, "kinetic_energy": "O 72%, Cd 21%", "motion": "turns PO₄ groups"}, {"frequency_cm-1": 307, "symmetry": "B (⊥ b)", "relative_intensity": 1, "raman_active": true, "kinetic_energy": "O 83%, Cd 16%", "motion": "turns PO₄ groups"}, {"frequency_cm-1": 402, "symmetry": "A (∥ b)", "relative_intensity": 0, "raman_active": true, "kinetic_energy": "O 97%", "motion": "bends PO₄ groups"}, {"frequency_cm-1": 409, "symmetry": "B (⊥ b)", "relative_intensity": 0, "raman_active": true, "kinetic_energy": "O 97%", "motion": "bends PO₄ groups"}, {"frequency_cm-1": 415, "symmetry": "A (∥ b)", "relative_intensity": 0, "raman_active": true, "kinetic_energy": "O 96%", "motion": "bends PO₄ groups"}, {"frequency_cm-1": 428, "symmetry": "A (∥ b)", "relative_intensity": 0, "raman_active": true, "kinetic_energy": "O 97%", "motion": "bends PO₄ groups"}, {"frequency_cm-1": 430, "symmetry": "B (⊥ b)", "relative_intensity": 0, "raman_active": true, "kinetic_energy": "O 94%", "motion": "bends PO₄ groups"}, {"frequency_cm-1": 436, "symmetry": "B (⊥ b)", "relative_intensity": 1, "raman_active": true, "kinetic_energy": "O 97%", "motion": "bends PO₄ groups"}, {"frequency_cm-1": 447, "symmetry": "B (⊥ b)", "relative_intensity": 1, "raman_active": true, "kinetic_energy": "O 97%", "motion": "bends PO₄ groups"}, {"frequency_cm-1": 452, "symmetry": "A (∥ b)", "relative_intensity": 0, "raman_active": true, "kinetic_energy": "O 97%", "motion": "bends PO₄ groups"}, {"frequency_cm-1": 529, "symmetry": "A (∥ b)", "relative_intensity": 4, "raman_active": true, "kinetic_energy": "O 73%, P 26%", "motion": "bends PO₄ groups"}, {"frequency_cm-1": 533, "symmetry": "B (⊥ b)", "relative_intensity": 5, "raman_active": true, "kinetic_energy": "O 75%, P 25%", "motion": "bends PO₄ groups"}, {"frequency_cm-1": 548, "symmetry": "B (⊥ b)", "relative_intensity": 5, "raman_active": true, "kinetic_energy": "O 71%, P 28%", "motion": "bends PO₄ groups"}, {"frequency_cm-1": 554, "symmetry": "A (∥ b)", "relative_intensity": 7, "raman_active": true, "kinetic_energy": "O 71%, P 27%", "motion": "bends PO₄ groups"}, {"frequency_cm-1": 561, "symmetry": "B (⊥ b)", "relative_intensity": 1, "raman_active": true, "kinetic_energy": "O 74%, P 25%", "motion": "bends PO₄ groups"}, {"frequency_cm-1": 562, "symmetry": "A (∥ b)", "relative_intensity": 2, "raman_active": true, "kinetic_energy": "O 75%, P 24%", "motion": "bends PO₄ groups"}, {"frequency_cm-1": 578, "symmetry": "A (∥ b)", "relative_intensity": 5, "raman_active": true, "kinetic_energy": "O 78%, P 21%", "motion": "bends PO₄ groups"}, {"frequency_cm-1": 582, "symmetry": "B (⊥ b)", "relative_intensity": 15, "raman_active": true, "kinetic_energy": "O 79%, P 20%", "motion": "bends PO₄ groups"}, {"frequency_cm-1": 586, "symmetry": "B (⊥ b)", "relative_intensity": 14, "raman_active": true, "kinetic_energy": "O 76%, P 23%", "motion": "bends PO₄ groups"}, {"frequency_cm-1": 586, "symmetry": "A (∥ b)", "relative_intensity": 0, "raman_active": true, "kinetic_energy": "O 78%, P 21%", "motion": "bends PO₄ groups"}, {"frequency_cm-1": 597, "symmetry": "B (⊥ b)", "relative_intensity": 3, "raman_active": true, "kinetic_energy": "O 78%, P 21%", "motion": "bends PO₄ groups"}, {"frequency_cm-1": 598, "symmetry": "A (∥ b)", "relative_intensity": 2, "raman_active": true, "kinetic_energy": "O 80%, P 18%", "motion": "bends PO₄ groups"}, {"frequency_cm-1": 935, "symmetry": "A (∥ b)", "relative_intensity": 0, "raman_active": true, "kinetic_energy": "O 98%", "motion": "stretches P–O symmetrically"}, {"frequency_cm-1": 936, "symmetry": "B (⊥ b)", "relative_intensity": 3, "raman_active": true, "kinetic_energy": "O 99%", "motion": "stretches P–O symmetrically"}, {"frequency_cm-1": 945, "symmetry": "B (⊥ b)", "relative_intensity": 0, "raman_active": true, "kinetic_energy": "O 100%", "motion": "stretches P–O symmetrically"}, {"frequency_cm-1": 946, "symmetry": "A (∥ b)", "relative_intensity": 0, "raman_active": true, "kinetic_energy": "O 100%", "motion": "stretches P–O symmetrically"}, {"frequency_cm-1": 976, "symmetry": "B (⊥ b)", "relative_intensity": 100, "raman_active": true, "kinetic_energy": "O 59%, P 41%", "motion": "stretches P–O antisymmetrically"}, {"frequency_cm-1": 992, "symmetry": "A (∥ b)", "relative_intensity": 41, "raman_active": true, "kinetic_energy": "O 58%, P 42%", "motion": "stretches P–O antisymmetrically"}, {"frequency_cm-1": 995, "symmetry": "A (∥ b)", "relative_intensity": 51, "raman_active": true, "kinetic_energy": "O 59%, P 41%", "motion": "stretches P–O antisymmetrically"}, {"frequency_cm-1": 995, "symmetry": "B (⊥ b)", "relative_intensity": 62, "raman_active": true, "kinetic_energy": "O 58%, P 42%", "motion": "stretches P–O antisymmetrically"}, {"frequency_cm-1": 1002, "symmetry": "A (∥ b)", "relative_intensity": 15, "raman_active": true, "kinetic_energy": "O 58%, P 42%", "motion": "stretches P–O antisymmetrically"}, {"frequency_cm-1": 1006, "symmetry": "B (⊥ b)", "relative_intensity": 84, "raman_active": true, "kinetic_energy": "O 58%, P 42%", "motion": "stretches P–O antisymmetrically"}, {"frequency_cm-1": 1018, "symmetry": "A (∥ b)", "relative_intensity": 45, "raman_active": true, "kinetic_energy": "O 56%, P 43%", "motion": "stretches P–O antisymmetrically"}, {"frequency_cm-1": 1019, "symmetry": "B (⊥ b)", "relative_intensity": 20, "raman_active": true, "kinetic_energy": "O 56%, P 44%", "motion": "stretches P–O antisymmetrically"}, {"frequency_cm-1": 1033, "symmetry": "A (∥ b)", "relative_intensity": 9, "raman_active": true, "kinetic_energy": "O 57%, P 42%", "motion": "stretches P–O antisymmetrically"}, {"frequency_cm-1": 1044, "symmetry": "B (⊥ b)", "relative_intensity": 11, "raman_active": true, "kinetic_energy": "O 59%, P 41%", "motion": "stretches P–O antisymmetrically"}, {"frequency_cm-1": 1058, "symmetry": "A (∥ b)", "relative_intensity": 4, "raman_active": true, "kinetic_energy": "O 58%, P 42%", "motion": "stretches P–O antisymmetrically"}, {"frequency_cm-1": 1077, "symmetry": "B (⊥ b)", "relative_intensity": 13, "raman_active": true, "kinetic_energy": "O 58%, P 42%", "motion": "stretches P–O antisymmetrically"}]}, "ground_state": {"method": "r²SCAN", "program": "dft", "energy_above_hull_meV_per_atom": 0, "magnetic_order": "none"}, "notes_on_the_results": {"notes": ["The second strongest line, at 1006 cm⁻¹, is 84% as strong as the strongest, so a small error could make them change places.", "The Born charges, as means over directions and each element's atoms, are 1.35 for Cs, 2.27 for Cd, 3.34 for P and −1.74 for O. A line's dipole needn't follow from the mean Born charges, since their principal values run from −2.89 to −1.15 for O."]}, "run_times": {"this_property": ["r²SCAN DFPT Γ-point phonons, permittivity and Born charges with their ground state (28 atoms, 24 k-points, further k-points of its own for the field's response): 3.0 min on 16 vCPUs (Intel Xeon)."]}}